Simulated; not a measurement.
{"formula": "Rh2Ir", "space_group": "Immm", "property": "plasma frequency and Fermi velocity", "method": {"name": "r²SCAN", "program": "The DFT code and BoltzTraP2 26.3.1", "known_error": "In our tests on 28 metals, its plasma frequencies missed the measured ones by 13% in the median and were mostly too high, most of all in the magnets Fe and FeSn, at 1.7 and 2.6 times the measured."}, "notes": ["BoltzTraP2 interpolated the bands from 5503 irreducible k-points. The sums over the Fermi surface are at 300 K, without spin–orbit coupling. The plasma frequency is Drude's, unscreened. All electrons are taken to have one mean free path λ, which isn't calculated. Correlations that make electrons heavier are left out."], "values": {"plasma_frequency_eV": 8.41, "rms_fermi_velocity_1e5_m_per_s": 5.94, "resistivity_times_mean_free_path_1e-16_ohm_m2": 4.41, "lowest_plasma_frequency_eV": 7.98, "highest_plasma_frequency_eV": 8.9, "resistivity_times_mean_free_path_along_best_axis_1e-16_ohm_m2": 3.94, "resistivity_times_mean_free_path_along_worst_axis_1e-16_ohm_m2": 4.78}, "structure": {"cell": {"a": 2.697, "b": 3.817, "c": 8.08}, "sites": [["Rh", "4i", 0, 0, 0.3351], ["Ir", "2a", 0, 0, 0]], "relaxed_in": "r²SCAN", "starting_structure": "a calculated one from the Alexandria database"}, "ground_state": {"method": "r²SCAN", "program": "dft", "energy_above_hull_meV_per_atom": 0, "magnetic_order": "none"}, "notes_on_the_results": {"notes": ["The plasma frequency is 8.90 eV along a, 8.32 along c and 7.98 along b, with a root mean square of 8.41. On their own k-mesh, these sums have 1.06 states per eV and atom at the Fermi level.", "The resistivity times λ is 3.94 × 10⁻¹⁶ Ω m² along a, 4.60 along c and 4.78 along b, with a harmonic mean of 4.41."]}, "run_times": {"this_property": ["r²SCAN single point with band energies, 5 runs (3 atoms, 1,080 k-points): from 12 s to 20 s (both of those: bands at 320 k-points) on 4 vCPUs (Intel Xeon), summing to 82 s.", "r²SCAN single point with band energies, 4 runs (3 atoms, 1,080 k-points): from 9 s (bands at 1,835 k-points) to 14 s (bands at 1,834 k-points) on 16 vCPUs (Intel Xeon), summing to 47 s.", "BoltzTraP2, band interpolation and Boltzmann transport, 3 runs (3 atoms, 8 bands): from 15 s (290 irreducible k-points) to 34 s (2,002 irreducible k-points) on 4 vCPUs (AMD EPYC), summing to 68 s.", "BoltzTraP2, band interpolation and Boltzmann transport (3 atoms, 8 bands, 5,503 irreducible k-points): 2.3 min on 32 vCPUs (AMD EPYC).", "Together these used 97 vCPU-minutes."]}}